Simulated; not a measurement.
{"formula": "FeRh2Pt", "space_group": "P4/mmm", "property": "orbital make-up of the electronic states", "method": {"name": "r²SCAN, with Löwdin's projections of the states", "program": "our DFT code", "known_error": "In our tests on 61 crystals, our DFT code and VASP agreed within 0.05 eV on a centre and 1 point on a share nine times in ten, but another choice of orbitals often changes a share by 10 to 60% of itself, and typically moves a centre by 0.1 eV, or by 0.3 for an early metal's d and 0.7 for a metal's p."}, "notes": ["Our DFT code projects the states on free atoms' orbitals, made orthogonal by Löwdin's method, and our own script averages over energy, so counts and shares are approximate.", "A shell's centre is the mean energy of the middle 80% of its filled states, over all its element's atoms, and its marks are the means around their 10% and 90% points. Its count includes its share of the bonds, so a formally empty shell has one too.", "Energies are from the Fermi level, and states are counted down to −12 eV. A shell may have gaps between its marks, so its centre is a mean and needn't be a level. Weight in a distant band can pull a mark far out, and the centre too.", "Densities of states are of both spins, and are converged to about 5%, except beside narrow peaks and in dips. Those at the Fermi level are averaged over about 0.1 eV, so beside a steep edge they take in its tail.", "The rest of the states lies in shells that aren't named, such as most elements' outer s, or in no orbital, as between the atoms. Most metals' empty p shells aren't projected on, so their neighbours' counts and shares take in part of that weight.", "These states are calculated without spin–orbit coupling, which would split Pt 5d.", "The remaining notes are on the crystal's structure and ground state.", "r²SCAN can give a metal moments that are too large, or that the real one lacks, and can choose the wrong order."], "structure": {"cell": {"a": 3.827, "c": 3.786}, "sites": [["Fe", "1a", 0, 0, 0], ["Rh", "2e", 0, 0.5, 0.5], ["Pt", "1c", 0.5, 0.5, 0]], "relaxed_in": "r²SCAN", "starting_structure": "a calculated one from the Alexandria database"}, "values": {"filled_shells": {"Fe 3d": {"electrons_per_atom": 6.4, "centre_eV": -3.71, "lower_mark_eV": -5.6, "upper_mark_eV": -1.0}, "Rh 4d": {"electrons_per_atom": 8.3, "centre_eV": -2.73, "lower_mark_eV": -5.5, "upper_mark_eV": -0.7}, "Pt 5d": {"electrons_per_atom": 8.9, "centre_eV": -3.87, "lower_mark_eV": -5.8, "upper_mark_eV": -1.1}}, "states_at_the_fermi_level_per_eV_per_atom": 0.59, "mean_states_per_eV_per_atom_in_ranges_from_the_fermi_level": {"−1.5 to 0 eV": 1.33, "−0.3 to 0 eV": 0.67, "0 to 0.3 eV": 0.56, "0 to 1.5 eV": 0.97}, "shares_at_the_fermi_level_percent": {"Rh 4d": 59, "Pt 5d": 17, "Fe 3d": 11, "the rest": 13}, "states_at_the_fermi_level_per_eV_per_atom_of_its_element": {"Fe 3d": 0.25, "Rh 4d": 0.69, "Pt 5d": 0.39}}, "ground_state": {"method": "r²SCAN", "program": "our DFT code", "energy_above_hull_meV_per_atom": 0, "magnetic_order": "ferromagnetic"}, "notes_on_the_results": {"notes": ["Within 1.5 eV of the Fermi level the density of states, per eV and atom and averaged over about 0.1 eV, is highest (1.74) at −1.05 eV. Within 1.5 eV of the Fermi level it is lowest (0.55) at +0.10 eV."]}, "run_times": {"this_property": ["Our DFT code, r²SCAN single point with density of states (4 atoms, 9×9×9 k-mesh, 17×17×17 k-mesh for the density of states, spin-polarised): 55 s on 4 vCPUs (AMD EPYC)."]}}